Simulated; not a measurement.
{"formula": "Sr2Mg", "space_group": "I4/mmm", "property": "electric field gradients and quadrupole couplings", "method": {"name": "r²SCAN", "program": "dft", "known_error": "In our tests on 74 crystals, 83 quadrupole couplings of various elements lay typically 10% from the measured ones, and within 25% four times in five, though small ones can be far off."}, "notes": ["The gradients are for atoms at rest. Vzz is the tensor's principal value of largest size. A coupling is the size of eQVzz/h, for the isotope's tabulated quadrupole moment Q (Stone, IAEA, INDC(NDS)-0833, 2021)."], "caution": "Some of these results are doubtful; see the notes after them.", "structure": {"cell": {"a": 4.218, "c": 14.657}, "sites": [["Sr", "4e", 0, 0, 0.3586], ["Mg", "2a", 0, 0, 0]], "relaxed_in": "r²SCAN", "starting_structure": "a calculated one from the Materials Project"}, "values": {"sites": {"Sr": {"Vzz_1e21_V_per_m2": -0.13, "asymmetry": 0.0, "isotope": "87Sr", "quadrupole_coupling_size_MHz": 0.96, "highest_NQR_line_MHz": 0.16}, "Mg": {"Vzz_1e21_V_per_m2": 0.18, "asymmetry": 0.0, "Vzz_axis": "along c", "isotope": "25Mg", "quadrupole_coupling_size_MHz": 0.879, "highest_NQR_line_MHz": 0.264}}}, "ground_state": {"method": "r²SCAN", "program": "dft", "energy_above_hull_meV_per_atom": 29, "magnetic_order": "none"}, "notes_on_the_results": {"notes": ["At Sr, a coarser mesh of k-points may change the gradient by up to a quarter, or by 0.04 × 10²¹ V/m² where it is small.", "The remaining notes are on the crystal's structure and ground state.", "Learned potentials relaxed some other structures of this formula and put them higher, and DFT didn't calculate them, so one may still be lower."]}, "run_times": {"this_property": ["r²SCAN single point with electric field gradients (3 atoms, 8,000 k-points): 9 s on 16 vCPUs (AMD EPYC).", "r²SCAN single point with electric field gradients (3 atoms, 3,087 k-points): 13 s on 4 vCPUs (AMD EPYC).", "Together these used 3.3 vCPU-minutes."]}}